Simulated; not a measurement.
{"material": "Lu on ZnO(0001)", "family": "contacts to zinc oxide and gallium oxide", "design": {"semiconductor": "ZnO", "face": "(0001)", "contact": "Lu"}, "method": "Our DFT code. The contact is strained by up to 7% to fit the semiconductor's face, in up to eight orientations. For each, the learned potential PET-MAD searches where the two crystals end and how their outer atoms lie. Cells are ranked by its interface energy plus its energy for straining 1 nm of the contact. The lowest four, of those within 0.4 J/m² of the lowest, are relaxed in r²SCAN with PAW at 480 eV. Each alternates semiconductor and contact, with no vacuum and two interfaces, which are searched separately. Unless the face is polar, its barrier is the mean of the two. The electrostatic potential in the semiconductor's middle places the bulk's HSE06 band edges against r²SCAN's Fermi level, and the result is the mean over the cells. A cell's k-mesh is shifted to leave out the zone's centre and its other high-symmetry points, so that r²SCAN's narrow gap holds the Fermi level back less. VASP supplied the edges' small steps from the k-mesh to the true extrema, and the valence edge's rise by spin–orbit coupling.", "check_against_measurements": {"summary": "This method failed its comparison with measurements on such contacts. Against published electron barriers of 28 contacts on ZnO and β-Ga₂O₃, it was 0.57 eV off (root mean square), and 0.28 eV too low on average. The difference between two contacts was 0.75 eV off, which is worse than the 0.25 eV of predicting none, as it makes barriers vary with the metal far more than measured ones do. Compounds and interface energies are unchecked. That comparison came before the search was made to favour stoichiometric faces, and a rerun of most of its cases was still worse than predicting none. The calculated gaps of ZnO and β-Ga₂O₃ are only 2.50 and 4.19 eV, against a measured 3.35 (as quoted in Allen's thesis, University of Canterbury, 2008) and 4.88 (as quoted by Mock et al., Physical Review B 96, 245205, 2017), so hole barriers are probably too low. So these values are this method's, and aren't known to be a real contact's.", "properties": {}}, "known_limit": "Where our DFT code holds a lanthanide's 4f shell in the core, it uses pslibrary's PAW files with an added f projector. That projector was set by agreement with VASP, so a repeat in VASP isn't wholly independent.", "no_result": "1 of its 1 cells gave no result, as their electrons didn't reach self-consistency, their distances or energies were impossible, or their runs were lost.", "run_times": ["structure search with the learned potential PET-MAD (98 atoms): 591 s on 16 vCPUs (AMD EPYC).", "r²SCAN relaxation in our DFT code (98 atoms): 431 s on 16 vCPUs (AMD EPYC).", "r²SCAN single point in our DFT code (98 atoms): 561 s on 16 vCPUs (AMD EPYC)."]}